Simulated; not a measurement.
{"formula": "BiAsO4", "space_group": "P2_1/c", "property": "effective masses", "method": {"name": "r²SCAN without spin–orbit coupling or phonons, as the bare bands' conductivity masses, averaged over each edge's carriers at 300 K", "program": "The DFT code and BoltzTraP2 26.3.1", "known_error": "Without spin–orbit coupling, masses in compounds of Tl, Pb, Bi, Po or At can be far off, and in our tests on two lead chalcogenides were about four times the measured ones or more."}, "notes": ["A carrier's mass is the harmonic mean over directions.", "The distance to the next band is the least at one k-point, among the states within 0.1 eV of the edge.", "Spin–orbit coupling on its heavy atoms can change the masses markedly.", "Coordinates of k are in the reciprocal axes of the conventional cell.", "The remaining notes are on the crystal's structure and ground state.", "With spin–orbit coupling a gap in r²SCAN is usually too narrow, so it needn't be nearer the real one than the gap without."], "values": {"electron_mass_mₑ": 0.72, "electron_masses_by_direction_mₑ": {"at 8° from a": 0.63, "along b": 0.71, "at 8° from the normal to the ab plane": 0.87}, "electron_density_of_states_mass_mₑ": 1.2, "effective_density_of_conduction_states_at_300_K_per_cm3": 3.3e+19, "conduction_bottom_at": "zone-boundary point k = (0.5, 0.5, 0)", "distance_to_the_next_conduction_band_eV": 0.0, "hole_mass_mₑ": 2.6, "hole_masses_by_direction_mₑ": {"at 11° from c": 1.2, "along b": 4.0, "at 11° from the normal to the bc plane": 8.6}, "hole_density_of_states_mass_mₑ": 3.7, "effective_density_of_valence_states_at_300_K_per_cm3": 1.8e+20, "valence_top_at": "zone-boundary point k = (0.5, 0, 0)", "distance_to_the_next_valence_band_eV": 0.11}, "structure": {"cell": {"a": 6.744, "b": 7.206, "c": 8.301, "beta": 126.66}, "sites": [["Bi", "4e", 0.1971, 0.1323, 0.2824], ["As", "4e", 0.3137, 0.6636, 0.202], ["O", "4e", 0.1347, 0.6433, 0.6124], ["O", "4e", 0.1629, 0.5035, 0.2372], ["O", "4e", 0.3599, 0.6018, 0.0267], ["O", "4e", 0.3878, 0.2076, 0.1084]], "relaxed_in": "r²SCAN", "starting_structure": "a measured one from the Crystallography Open Database"}, "ground_state": {"method": "r²SCAN", "program": "dft", "energy_above_hull_meV_per_atom": 0, "magnetic_order": "none"}, "notes_on_the_results": {"notes": ["Two bands meet at the conduction bottom.", "The remaining notes are on the crystal's structure and ground state.", "Without spin–orbit coupling, a wide gap in r²SCAN of an oxide of Bi is typically within about 10% of the measured edge of absorption."]}, "run_times": {"this_property": ["r²SCAN single point with band energies, 6 runs (24 atoms, 36 k-points): from 11 s (bands at 52 k-points) to 25 s (bands at 258 k-points) on 16 vCPUs (AMD EPYC), summing to 2.0 min.", "r²SCAN single point with band energies (24 atoms, 36 k-points, bands at 1 k-point): 12 s on 4 vCPUs (AMD EPYC).", "BoltzTraP2, band interpolation and Boltzmann transport (24 atoms, 6 bands, 774 irreducible k-points): 30 s on 4 vCPUs (AMD EPYC).", "Together these used 36 vCPU-minutes."]}}